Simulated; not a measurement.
{"formula": "PbMoO4", "space_group": "I4_1/a", "property": "the gap's shift by zero-point motion and by warming, and its slope", "method": {"name": "the gap with temperature, starting from the crystal as relaxed in r²SCAN", "program": "VASP 6.6.1; our DFT code; the learned potential PET-OMAD; the learned potential PET-MAD", "settings": {"functional": "r2SCAN"}, "run_in": "r²SCAN", "by_quantity": ["band gap: r²SCAN's gap plus its shift to 300 K, by r²SCAN's harmonic phonons, and in part a learned potential's expansion of a structure that it relaxed and DFT didn't", "slope of the gap with temperature, zero-point shift of the gap: r²SCAN's harmonic phonons, and in part a learned potential's expansion of a structure that it relaxed and DFT didn't"], "in_general": "Second-order perturbation theory (Allen, Heine and Cardona, non-adiabatic) shifts the ground state's band edges by PBEsol's or r²SCAN's harmonic phonons, corrected for long polar waves. Thermal expansion comes from a learned potential, which relaxes the crystal itself, and its effect from the ground state's method. Anharmonicity, spin–orbit coupling and excitons are omitted. PBE's zero-point shifts mostly lie within 25% of measured ones (Miglio and others, 2020), and slopes are usually too gentle. A run that names no functional takes r²SCAN where the tool allows that for the crystal, and otherwise PBEsol. In our tests on 15 crystals, r²SCAN's zero-point shifts were 40% over measured ones at the median. PBEsol's shifts are ABINIT's or Quantum ESPRESSO 7.5's, with our own pseudopotentials. r²SCAN's are VASP's, from displaced supercells. Our scripts join the sums and work out α, the expansion, supercells' force constants and, outside ABINIT, the longest waves."}, "values": {"zero-point_shift_of_the_gap_with_r²SCAN's_phonons_in_meV": -404, "shift_of_the_gap_at_300_K_from_the_static_crystal's_with_r²SCAN's_phonons_in_meV": -508, "change_of_the_gap_with_temperature_near_300_K_with_r²SCAN's_phonons_in_meV/K": -0.579, "change_of_the_gap_with_temperature_near_300_K_at_a_fixed_lattice_with_r²SCAN's_phonons_in_meV/K": -0.839, "zero-point_shift_of_the_gap_at_a_fixed_lattice_with_r²SCAN's_phonons_in_meV": -434, "shift_of_the_gap_at_300_K_at_a_fixed_lattice_with_r²SCAN's_phonons_in_meV": -604, "band_gap_at_300_K_with_r²SCAN's_phonons_in_eV": 2.49, "Fröhlich_coupling_α_of_the_more_strongly_coupled_carrier_with_r²SCAN's_phonons": 4.3}, "structure": {"origin_choice": 2, "cell": {"a": 5.455, "c": 12.067}, "sites": [["Pb", "4a", 0, 0.25, 0.125], ["Mo", "4b", 0, 0.25, 0.625], ["O", "16f", 0.1385, 0.0165, 0.7063]], "relaxed_in": "r²SCAN", "starting_structure": "a measured one from the Crystallography Open Database"}, "notes_on_the_results": {"notes": ["The gap with temperature, by the non-adiabatic theory of Allen, Heine and Cardona in VASP, with r²SCAN's electrons and harmonic phonons in the ground state's own cell. Between the ground state's band edges this calculation has a gap of 2.96 eV.", "At a fixed lattice, zero-point motion moves the valence edge (at a point near k = (0.34, 0.4, 0)) by +225 meV and the conduction edge (at a point near k = (0.47, 0.03, 0.08)) by −209, and so the gap by −434. At 300 K these are +319, −284 and −604 meV.", "For comparison, the long-range field of polar phonons alone would bind a hole by 160 meV (α = 4.3, with ⟨√m⟩² = 1.6 electron masses), and an electron by 156 meV (α = 4.2, with ⟨√m⟩² = 1.5 electron masses). That is Fröhlich's αħω, with ε∞ = 4.9, ε₀ = 26.2 and a mean polar phonon of 37 meV. The Born charges and ε∞ are by perturbation theory in our DFT code, with r²SCAN.", "The phonons' mean energy is 41 meV. The atoms' root mean square displacements along one axis at 0 and 300 K are, in pm: O 6.6 and 12.1; Mo 3.8 and 9.2; Pb 3.7 and 10.8.", "The thermal expansion is by the quasi-harmonic approximation to first order, in the learned potential PET-OMAD, on a structure that the potential relaxed and DFT didn't. Put on the ground state's own cell, it changes the volume by +0.56% at 0 K and +1.80% at 300 K, by which temperature it has changed a by +0.51% and c by +0.77%. In r²SCAN that moves the gap by +30 and +95 meV, with a slope of +0.260 meV/K near 300 K. A second learned potential, PET-MAD, gives its own expansion, likewise of a structure that it relaxed, by which the gap in r²SCAN moves by +40 and +133 meV, with a slope of +0.355 meV/K. Such potentials' expansions are typically 10 to 20% off measurement, and they often err on which axis expands more.", "In all, the gap lies −404 meV from the static crystal's at 0 K, and −508 meV at 300 K. Near 300 K it changes by −0.579 meV/K: −0.839 by vibrations and +0.260 by expansion. With r²SCAN's static gap of 2.99 eV, that leaves 2.49 eV at 300 K.", "The phonons were calculated in one supercell, of 96 atoms and with one wave vector for its electrons, and interpolated to a mesh of 14×14×14, with a correction for longer polar waves. Halving that mesh moves the shifts at 0 and 300 K by 27 and 31 meV, and the slope by 0.01 meV/K. The sum's broadening, of 20 meV, makes the polar phonons' part of the slope a tenth or two too steep. The valence edge's shift was taken 0.10 Å⁻¹ from it, at the nearest point that the sums' meshes hold, which makes it less sure. The conduction edge's shift was taken 0.07 Å⁻¹ from it, at the nearest point that the sums' meshes hold, which makes it less sure. Spin–orbit coupling is left out, which with Pb can change an edge and its shift."], "on_the_method": {"caveats": ["A second learned potential, PET-MAD, gives its own expansion, likewise of a structure that it relaxed, by which the gap in r²SCAN moves by +40 and +133 meV, with a slope of +0.355 meV/K. Such potentials' expansions are typically 10 to 20% off measurement, and they often err on which axis expands more."]}}, "run_times": {"this_calculation": ["Our DFT code, r²SCAN single point, 8 runs (12 atoms): from 5 s (75 k-points) to 11 s (200 k-points) on 4 vCPUs (Intel Xeon), summing to 63 s.", "Our DFT code, r²SCAN DFPT permittivity and Born charges with their ground state (12 atoms, 75 k-points, 144-point k-mesh for the field's response in a reduced basis): 99 s on 16 vCPUs (Intel Xeon).", "The learned potential PET-OMAD, relaxation, and quasi-harmonic phonons in supercells (12-atom unit cell): 87 s on 4 vCPUs (AMD EPYC).", "Our DFT code, r²SCAN single point with band energies, 9 runs (12 atoms): from 3 s (75 k-points, bands at 1 k-point) to 11 s (75 k-points, bands at 29 k-points) on 4 vCPUs, summing to 64 s.", "The learned potential PET-MAD, relaxation, and quasi-harmonic phonons in supercells (12-atom unit cell): 2.0 min on 4 vCPUs (AMD EPYC)."]}}